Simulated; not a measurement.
{"formula": "PtSnSe", "space_group": "Pca2_1", "property": "Seebeck coefficient against doping and temperature", "of": {"carriers": "holes"}, "method": {"name": "Boltzmann equation at a constant relaxation time, on r²SCAN's bands with spin–orbit coupling", "program": "The DFT code and BoltzTraP2 26.3.1", "known_error": "In our tests on 18 doped crystals with gaps under 1 eV in r²SCAN, it missed 76 measured coefficients by 24 μV/K in the median, and nine in ten by under 100."}, "notes": ["The undoped values hang on the gap, and the coefficient above all on the assumption that electrons and holes have the same relaxation time. At 300 K they hold only for a perfect crystal, since a real one's defects can outnumber so few carriers.", "Each mass is that of one parabolic band with as many holes and the same conductivity or Seebeck coefficient. Those are of the holes alone, and count the undoped crystal's own among them.", "The values without an axis are for grains of all orientations side by side.", "While one sign of carrier conducts, the coefficient depends on how the relaxation time changes with energy, and not on its length. The second set of values has scattering in proportion to the density of states, which in doped crystals missed measurements by more, nearly always falling short, and sometimes had the wrong sign.", "The highest power factor is sought among the dopings of 10¹⁷ to 10²¹ per cm³ that give the coefficient the carriers' own sign, and leave the Fermi level within 0.5 eV of the gap.", "Doping only moves the Fermi level in the static crystal's bands, which is crude at 10²¹ per cm³. Phonon drag and polarons are left out, and whether the crystal can be so doped or so heated isn't calculated."], "caution": "Some of these results are doubtful; see the notes after them.", "values": {"net_doping_per_cm3": [1e+18, 1e+19, 1e+20, 1e+21], "seebeck_coefficient_microvolt_per_K": {"300 K": [551, 358, 189, 64], "600 K": [192, 459, 279, 109], "900 K": [-74, 138, 315, 139]}, "seebeck_coefficient_with_scattering_by_density_of_states_microvolt_per_K": {"300 K": [422, 232, 93, 32], "600 K": [-291, 291, 188, 61], "900 K": [-240, -191, 193, 89]}, "seebeck_coefficient_by_axis_microvolt_per_K": {"a": {"300 K": [525, 333, 171, 74], "600 K": [83, 450, 280, 127], "900 K": [-141, 67, 322, 158]}, "b": {"300 K": [560, 366, 194, 56], "600 K": [369, 462, 275, 96], "900 K": [70, 258, 309, 124]}, "c": {"300 K": [562, 368, 196, 72], "600 K": [34, 460, 289, 119], "900 K": [-168, 34, 319, 150]}}, "conductivity_over_relaxation_time_1e18_per_ohm_m_s": {"300 K": [0.066, 0.65, 6.1, 48], "600 K": [0.11, 0.54, 5.2, 43], "900 K": [0.99, 0.99, 4.5, 37]}, "conductivity_over_relaxation_time_by_axis_1e18_per_ohm_m_s": {"a": {"300 K": [0.052, 0.51, 4.3, 31], "600 K": [0.092, 0.38, 3.5, 30], "900 K": [0.87, 0.8, 3.2, 28]}, "b": {"300 K": [0.1, 1.0, 9.8, 79], "600 K": [0.15, 0.86, 8.3, 67], "900 K": [1.1, 1.3, 6.8, 55]}, "c": {"300 K": [0.043, 0.43, 4.2, 36], "600 K": [0.1, 0.39, 3.7, 33], "900 K": [1.0, 0.91, 3.4, 30]}}, "undoped_seebeck_coefficient_microvolt_per_K": {"300 K": -293, "600 K": -145, "900 K": -97}, "undoped_seebeck_coefficient_with_scattering_by_density_of_states_microvolt_per_K": {"300 K": -704, "600 K": -364, "900 K": -242}, "undoped_seebeck_coefficient_by_axis_microvolt_per_K": {"a": {"300 K": -391, "600 K": -235, "900 K": -161}, "b": {"300 K": 36, "600 K": 62, "900 K": 44}, "c": {"300 K": -521, "600 K": -272, "900 K": -186}}, "undoped_conductivity_over_relaxation_time_1e18_per_ohm_m_s": {"300 K": 0.00043, "600 K": 0.12, "900 K": 1.0}, "undoped_conductivity_over_relaxation_time_by_axis_1e18_per_ohm_m_s": {"a": {"300 K": 0.0004, "600 K": 0.11, "900 K": 0.89}, "b": {"300 K": 0.00044, "600 K": 0.12, "900 K": 1.1}, "c": {"300 K": 0.00046, "600 K": 0.13, "900 K": 1.1}}, "undoped_carriers_of_each_sign_per_cm3": {"300 K": 2000000000000000.0, "600 K": 7e+17, "900 K": 7.6e+18}, "fermi_level_below_the_valence_band_top_eV": {"300 K": [-0.08, -0.02, 0.05, 0.18], "600 K": [-0.24, -0.13, -0.01, 0.16], "900 K": [-0.28, -0.24, -0.08, 0.13]}, "conductivity_mass_in_electron_masses": {"300 K": [0.43, 0.43, 0.46, 0.58], "600 K": [0.53, 0.53, 0.54, 0.65], "900 K": [0.63, 0.63, 0.64, 0.75]}, "seebeck_mass_in_electron_masses": {"300 K": [1.6, 1.6, 1.9, 2.2], "600 K": [2.0, 2.0, 2.0, 2.0], "900 K": [1.9, 1.9, 1.9, 1.8]}, "highest_power_factor_over_relaxation_time_1e10_W_per_m_K2_s": {"300 K": 26, "600 K": 58, "900 K": 77}, "doping_at_that_power_factor_per_cm3": {"300 K": 3e+20, "600 K": 5e+20, "900 K": 6e+20}, "seebeck_coefficient_at_that_power_factor_microvolt_per_K": {"300 K": 119, "600 K": 160, "900 K": 175}, "gap_of_these_bands_eV": 0.45}, "structure": {"cell": {"a": 6.319, "b": 6.335, "c": 6.297}, "sites": [["Pt", "4a", 0.0009, 0.2457, 0], ["Sn", "4a", 0.1207, 0.6276, 0.1201], ["Se", "4a", 0.1223, 0.1286, 0.3783]], "relaxed_in": "r²SCAN", "starting_structure": "a calculated one from the Materials Cloud three-dimensional crystals database, as copied in the data set Massive Atomic Diversity"}, "ground_state": {"method": "r²SCAN", "program": "dft", "energy_above_hull_meV_per_atom": 0, "magnetic_order": "none"}, "notes_on_the_results": {"notes": ["The undoped crystal's own electrons and holes change the coefficient by 10 μV/K or more up to 10¹⁹ per cm³ at 600 K and up to 10²⁰ at 900 K, and the second set's often at heavier doping and lower temperature too. Those values, of which some even have their sign reversed, hang on the gap, and on giving electrons and holes the same relaxation time. r²SCAN usually makes a gap too narrow. HSE06 gives these bands a gap of 0.67 eV.", "The bands have a gap of 0.45 eV, against a gap of 0.44 eV without spin–orbit coupling.", "Within 0.3 eV of their top, the valence bands have maxima at a point near k = (0.33, 0.32, 0) (4 valleys, in one spin–orbit branch), at a point near k = (0, 0.23, 0) (2 valleys, 0.03 eV lower), at a point near k = (0.32, 0.32, 0) (4 valleys, in one spin–orbit branch, 0.03 eV lower), at a point near k = (0, 0.35, 0.28) (4 valleys, in one spin–orbit branch, 0.06 eV lower) and further off at other points. Here k is in the reciprocal axes of the conventional cell. Valleys with a barrier of under 15 meV between them count as one. Where the coupling parts the spins, a valley that is named for a point may lie beside it. Where two bands cross, the interpolation can make the crossing look like a valley.", "The sums count the calculated bands' states within 1.2 eV of the band edges, with BoltzTraP2's limit on the Fermi function's argument (fd._FD_XMAX) set to 60. For the second set, our script finds the mean squared velocity at each energy in bins of 0.005 meV, on up to eight randomly shifted k-meshes.", "BoltzTraP2 interpolated the bands from 544 k-points that symmetry leaves distinct, and misses further points near the edges by about 3 meV. As a check, the sums were repeated with those further points in the interpolation, with other random shifts. That changes the given tables of Seebeck coefficients and conductivities by 2% or less, with a coefficient's size taken as at least 86 μV/K and at most 500.", "The remaining notes are on the crystal's structure and ground state.", "In r²SCAN, a gap as narrow as this crystal's is often half the real one, or less."]}, "run_times": {"this_property": ["r²SCAN+SOC single point with band energies, 5 runs (12 atoms, 96 k-points): from 71 s (bands at 80 k-points) to 2.2 min (bands at 197 k-points) on 16 vCPUs (AMD EPYC), summing to 8.5 min.", "BoltzTraP2, band interpolation and Boltzmann transport, 2 runs (12 atoms, 22 bands): 46 s (580 irreducible k-points) and 47 s (544 irreducible k-points) on 4 vCPUs (AMD EPYC).", "BoltzTraP2, band interpolation and search for valleys (12 atoms, 22 bands, 544 irreducible k-points): 11 s on 4 vCPUs (AMD EPYC).", "Together these used 2.4 vCPU-hours."]}}